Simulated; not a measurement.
{"formula": "Ba2Pd2Sn", "space_group": "Fdd2", "property": "plasma frequency and Fermi velocity", "method": {"name": "r²SCAN", "program": "The DFT code and BoltzTraP2 26.3.1", "known_error": "In our tests on 28 metals, its plasma frequencies missed the measured ones by 13% in the median and were mostly too high, most of all in the magnets Fe and FeSn, at 1.7 and 2.6 times the measured."}, "notes": ["BoltzTraP2 interpolated the bands from 313 irreducible k-points. The sums over the Fermi surface are at 300 K, without spin–orbit coupling. The plasma frequency is Drude's, unscreened. All electrons are taken to have one mean free path λ, which isn't calculated. Correlations that make electrons heavier are left out."], "caution": "Some of these results are doubtful; see the notes after them.", "values": {"plasma_frequency_eV": 0.66, "rms_fermi_velocity_1e5_m_per_s": 2.89, "resistivity_times_mean_free_path_1e-16_ohm_m2": 369, "lowest_plasma_frequency_eV": 0.53, "highest_plasma_frequency_eV": 0.84, "resistivity_times_mean_free_path_along_best_axis_1e-16_ohm_m2": 263, "resistivity_times_mean_free_path_along_worst_axis_1e-16_ohm_m2": 474}, "structure": {"cell": {"a": 11.088, "b": 16.568, "c": 6.209}, "sites": [["Ba", "16b", 0.0807, 0.2013, 0], ["Pd", "16b", 0.0878, 0.1258, 0.4996], ["Sn", "8a", 0, 0, 0.2612]], "relaxed_in": "r²SCAN", "starting_structure": "a calculated one, made by putting other elements into a structure from the Materials Project or the Crystallography Open Database and relaxing it with the learned potential PET-OMat"}, "ground_state": {"method": "r²SCAN", "program": "dft", "energy_above_hull_meV_per_atom": 0, "magnetic_order": "none"}, "notes_on_the_results": {"notes": ["The plasma frequency is 0.84 eV along b, 0.56 along a and 0.53 along c, with a root mean square of 0.66. On their own k-mesh, these sums have 0.056 states per eV and atom at the Fermi level.", "The resistivity times λ is 263 × 10⁻¹⁶ Ω m² along b, 452 along a and 474 along c, with a harmonic mean of 369.", "In this method it has few carriers, whose number rests on a slight overlap of the bands, so these figures are only rough.", "The remaining notes are on the crystal's structure and ground state.", "Learned potentials relaxed some other structures of this formula and put them higher, and DFT didn't calculate them, so one may still be lower.", "The ground state's bands, in r²SCAN, touch or overlap only slightly, and that functional can close a real gap."]}, "run_times": {"this_property": ["r²SCAN single point with band energies, 5 runs (10 atoms, 160 k-points): from 12 s (bands at 51 k-points) to 46 s (bands at 320 k-points) on 16 vCPUs (AMD EPYC), summing to 2.6 min.", "BoltzTraP2, band interpolation and Boltzmann transport, 3 runs (10 atoms, 5 bands): from 2 s (51 irreducible k-points) to 4 s (313 irreducible k-points) on 4 vCPUs (AMD EPYC), summing to 8 s.", "Together these used 43 vCPU-minutes."]}}